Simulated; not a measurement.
{"formula": "PdAsTe", "space_group": "P2_13", "property": "optical response and colour of a metal", "method": {"name": "r²SCAN", "program": "dft", "known_error": "In our tests on 21 metals, its reflectance near 633 nm missed the measured one by 4 percentage points in the median, but by 19 to 28 in copper, TiN and AuAl₂, and in an earlier test by 38 in VN."}, "notes": ["The spectrum is that of independent particles, without local fields or spin–orbit coupling. The free electrons' damping isn't calculated, but taken as 0.1 eV. The transitions between bands are smeared by 0.1 eV, and their lifetimes, which would smooth peaks and dips, are left out.", "A reflectance is a flat surface's at normal incidence, and the colour is that of its mirror reflection in daylight. They and ε are means over polarisations. The film is free-standing and has that mean ε, and the sunlight is AM1.5G. The sphere is far smaller than the wavelength, and a value for a range is a mean over photon energy. The dip is the lowest clear local minimum from 390 to 750 nm, and its place is only rough.", "The lowest plasmon is taken as the first energy at which ε₁ rises through zero with an ε₂ under 2, or under 5 if that zero is sharp. The strongest peak of energy loss can lie far higher. Over 8 eV ε₁ often grazes zero, so the plasmon can be many eV wide, and another zero could have counted. Its energy hasn't been tested against measurement."], "structure": {"cell": {"a": 6.369}, "sites": [["Pd", "4a", 0.2644, 0.2644, 0.2644], ["As", "4a", 0.8695, 0.8695, 0.8695], ["Te", "4a", 0.6285, 0.6285, 0.6285]], "relaxed_in": "r²SCAN", "starting_structure": "a calculated one, made by putting other elements into a structure from the Materials Project or the Crystallography Open Database and relaxing it with the learned potential PET-OMat"}, "values": {"unscreened_plasma_energy_of_free_electrons_eV": 4.11, "lowest_plasmon_eV": 18.38, "interband_onset_eV": null, "reflectance_percent": {"450 nm": 58, "550 nm": 49, "633 nm": 52, "650 nm": 52}, "permittivity_at_633_nm": {"ε1": 4.4, "ε2": 22}, "dip_in_reflectance": {"wavelength_nm": 540, "reflectance_percent": 49}, "interband_ε2": {"0.5 eV": 73, "0.75 eV": 21, "1 eV": 19, "1.25 eV": 26, "1.5 eV": 22, "2 eV": 21, "3 eV": 18, "5 eV": 5.6}, "colour_CIELAB": {"L*": 77, "a*": 4, "b*": -6, "C*": 8}, "sunlight_absorbed_by_an_opaque_piece_percent": 43, "daylight_through_a_10_nm_film_percent": 22, "absorption_of_a_small_sphere_in_water_um2_per_um3": {"400 to 700 nm": 11, "700 to 1350 nm": 5.9}, "mean_interband_ε2_from_800_to_2500_nm": 27}, "ground_state": {"method": "r²SCAN", "program": "dft", "energy_above_hull_meV_per_atom": 33, "magnetic_order": "none"}, "notes_on_the_results": {"notes": ["The mean ε₁ first rises through zero at 0.96 eV, but with an ε₂ of 18 that is too damped to count as a plasmon. The lowest zero that is sharp, or has little loss, is the plasmon at 18.38 eV.", "Up to 8 eV, the mean ε₂ of the transitions between bands has local peaks of 26 at 1.2 eV, 24 at 2.7 eV and 5.7 at 6.6 eV. It is already over 1 at 0.3 eV, the lowest energy that is looked at, so no onset is given. A clear window, in which it stays under 1 just above the plasmon, is looked for only where the plasmon lies under 5 eV.", "Between 0.5 and 5 eV, a small sphere of it in water absorbs with its most prominent peak at 0.92 eV, where its cross-section for each volume is 5.8 μm² per μm³ and ε is −4.1 + 17i. By 5 eV that cross-section has risen further, to 90. The sphere's plasmon needs ε₁ near −3.5 and a small ε₂."]}, "run_times": {"this_property": ["r²SCAN single point with independent-particle optics (12 atoms, 250 k-points, 194 bands, k·p interpolation between the k-points): 2.2 min on 4 vCPUs (Intel Xeon)."]}}